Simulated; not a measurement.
{"material": "amorphous SiO₂/largely crystalline HfO₂ with an oxide layer of 50% Al and 50% Tc", "family": "dipole layers between amorphous silica and largely crystalline hafnia", "design": {"dopant": "Tc", "codopant": "Al", "share": 50}, "added_cations_1e14_per_cm2": {"Al": 3.63, "Tc": 3.63}, "method": "Learned potentials made this structure. NEP89 quenched the two films, and PET-MAD relaxed them, and then, with every mass set to 25 u, melted the middle of the stack at 5000 K, held it at 3200 K for 4.5 ps, cooled it to 1400 K in 9 ps and then to 100 K, and relaxed it. r²SCAN at 500 eV (PAW, Γ point, dipole correction) then relaxed it for up to 12 steps, towards 0.12 eV/Å. Atoms tagged 0 stayed where the potentials put them, and those tagged 2 moved as one body. The undoped stacks' and crystalline oxides' values were calculated beforehand in the DFT code, with the same PAW files. A threshold shift is the vacuum step of a blank, which is the same stack with a layer of HfO₂, less this stack's. In trials with Tc alone, no chain of bonds joined the silica to the hafnia in 8 of 11 cells. The shift of such a cell is that of two separate faces with the oxide between them, and not of a bonded gate stack.", "check_against_measurements": "This method missed its check: for six elements, differences between mean shifts were 0.32 V off, where 0.25 was allowed and predicting no change gives 0.44. That supports a large change's direction, and not its size. The other quantities are unchecked. Measured with Al alone, in other stacks: +40 mV for each 10¹⁴/cm² (Suarez-Segovia et al., IEEE Electron Device Letters), and +0.12 V for 0.56 nm of its oxide (Zheng et al., IEEE Transactions on Electron Devices, 2022). No measured shift was compared for Tc.", "limits": "There is no silicon channel, gate metal or fixed charge, and the layer was put at the interface by hand. The potentials have no explicit long-range electrostatics. PET-MAD's energies favour large dipoles more than r²SCAN's do, so it probably exaggerates differences between layers. The slab's free faces can set its gap. The melt's height is fixed by an assumed volume for each oxide, which the added thickness mostly repeats.", "note": "This is one small glass. Its step scatters from glass to glass by 0.6 to 1.2 V, depending on the layer, so only the mean of many is a prediction. A state's shares are as the DFT code divides it among the atoms, and another division would give other shares.", "zero_of_the_shifts": "The blank only adds HfO₂ to HfO₂, which should shift nothing, yet its vacuum step lies 0.26 ± 0.05 V from that of the stack with no layer, for an unknown cause. So the zero of these shifts is unsure by about that much, and those from the blank were mostly more negative than the measured ones.", "left_out_of_the_mean_because": "the gap was under 0.2 eV", "r2SCAN": {"vacuum_step_hafnia_less_silica_eV": -3.989, "slab_gap_eV": 0.03, "highest_filled_state_shares": {"O": 0.95, "Si": 0.03, "Hf": 0.0, "Al": 0.01, "Tc": 0.01}, "lowest_empty_state_shares": {"O": 0.53, "Si": 0.0, "Hf": 0.01, "Al": 0.0, "Tc": 0.46}, "threshold_shift_V": 1.99, "largest_force_left_eV_per_angstrom": 0.465, "dopants": {"Al": {"effective_coordination_number": 4.63, "oxygen_bond_angstrom": 1.821, "share_of_its_oxygens_on_Si": 0.22, "share_of_its_oxygens_on_Hf": 0.61}, "Tc": {"effective_coordination_number": 3.85, "oxygen_bond_angstrom": 1.725, "share_of_its_oxygens_on_Si": 0.0, "share_of_its_oxygens_on_Hf": 0.2}}, "Si_O_Si_bridges": 46, "oxygens_on_one_Si": 4, "O_O_bonds": 0}, "structure_from_the_learned_potentials": {"cell_angstrom": [10.5, 10.5, 30.0], "elements": "O O O O Si O O Si O O O Si O O Si O O Si O O O O O O O O O O Si O Si O Si O O Si O Si O O O O Si O Si O O Si O O Si Si Si O O Si O O O O O Si Si O Si Si O Si Si Si O O O O O O O O O O O Hf Hf O Hf Hf O O O O O O O O O O O O O Hf O Hf O Hf O O O Hf O O O O Hf O O O O O Hf O Hf O Hf Hf Hf Hf Hf Hf Hf Hf O O O Hf Hf O O Hf O O O Hf O Hf O Al O O O O O Tc O Al O O O O O Al O O O O O Tc O Tc O Tc Al O", "tags": "1011110101001111001100110100100110001000100101010101011100000001010010011121111122212121112221212222221212111222111122121121111121221222222211121111111111111111111111111111", "positions_angstrom": [[1.508, 2.054, 9.591], [8.316, 8.392, 5.248], [3.281, 3.287, 11.492], [0.184, 0.002, 11.973], [0.9, 1.382, 12.402], [8.635, 4.657, 11.925], [6.318, 6.711, 5.069], [2.83, 2.068, 10.596], [1.421, 1.264, 5.323], [6.424, 0.642, 10.047], [6.534, 1.057, 5.748], [5.37, 5.598, 5.761], [4.406, 9.414, 10.126], [4.306, 5.15, 9.463], [8.383, 8.769, 11.273], [0.085, 2.715, 11.922], [9.181, 1.003, 5.389], [1.27, 0.757, 8.62], [7.705, 10.066, 12.023], [8.151, 2.076, 11.4], [0.269, 9.429, 5.524], [5.67, 9.144, 5.556], [7.887, 7.362, 11.945], [3.233, 7.448, 8.894], [2.613, 5.385, 7.364], [6.601, 5.712, 10.45], [7.86, 4.992, 7.925], [8.038, 2.604, 7.106], [5.046, 5.539, 10.916], [3.978, 0.631, 5.524], [2.709, 4.539, 5.98], [9.088, 6.161, 9.866], [3.518, 8.084, 10.389], [3.137, 3.019, 6.277], [5.168, 0.045, 7.821], [8.206, 8.943, 8.148], [1.002, 9.941, 9.481], [0.126, 0.5, 5.906], [1.202, 4.577, 5.387], [2.591, 0.856, 7.693], [2.364, 1.038, 11.776], [9.595, 8.329, 7.569], [6.825, 8.054, 5.83], [4.346, 6.996, 11.255], [2.78, 1.459, 6.192], [4.045, 1.489, 9.728], [8.992, 4.563, 5.586], [8.038, 5.963, 11.121], [10.44, 6.802, 5.595], [5.768, 1.675, 12.419], [10.389, 5.257, 6.068], [0.782, 9.339, 10.984], [3.793, 6.082, 8.205], [9.977, 8.417, 11.143], [9.446, 3.608, 9.664], [6.947, 1.004, 11.547], [3.939, 5.173, 5.092], [8.042, 10.459, 7.582], [7.034, 8.044, 7.459], [0.086, 0.824, 7.519], [4.993, 6.322, 7.161], [9.786, 8.22, 5.954], [7.77, 4.099, 6.576], [7.963, 8.9, 9.708], [9.235, 4.966, 8.795], [5.001, 0.24, 9.42], [6.305, 4.276, 5.917], [5.329, 0.082, 6.198], [9.208, 3.267, 11.247], [7.97, 1.132, 6.471], [10.423, 5.112, 7.703], [2.146, 8.481, 11.2], [0.12, 7.331, 16.916], [9.872, 3.591, 21.165], [5.695, 7.136, 24.877], [1.903, 9.169, 19.034], [4.158, 5.476, 19.402], [1.816, 7.197, 20.852], [1.324, 1.986, 16.507], [1.803, 3.801, 20.669], [8.458, 1.884, 23.114], [1.738, 8.881, 24.503], [4.324, 0.133, 23.404], [8.883, 1.463, 15.35], [9.572, 3.634, 23.404], [5.771, 5.332, 20.736], [5.736, 5.379, 22.921], [9.434, 5.593, 19.452], [5.673, 2.707, 16.997], [7.082, 3.733, 21.21], [8.137, 7.13, 24.929], [2.886, 0.132, 24.928], [3.209, 5.383, 23.115], [4.565, 8.841, 19.32], [0.445, 7.134, 24.875], [4.724, 0.096, 21.296], [5.695, 3.632, 24.879], [0.488, 8.88, 22.918], [2.886, 3.632, 24.931], [1.737, 5.382, 24.503], [8.137, 0.132, 24.927], [6.99, 8.881, 24.504], [3.283, 0.465, 17.416], [1.738, 1.88, 24.503], [9.473, 8.904, 19.51], [0.486, 5.383, 22.917], [9.826, 0.198, 21.308], [0.608, 8.967, 20.797], [4.56, 7.118, 21.254], [3.209, 1.884, 23.115], [8.46, 8.882, 23.114], [8.457, 5.383, 23.113], [3.344, 2.231, 16.2], [7.809, 6.626, 15.13], [5.183, 4.628, 12.237], [9.813, 7.182, 21.29], [8.136, 3.634, 24.931], [5.736, 1.874, 22.921], [8.385, 3.789, 19.673], [0.485, 1.873, 22.919], [3.435, 3.486, 19.461], [7.962, 1.848, 19.785], [6.988, 1.88, 24.505], [5.915, 8.765, 20.869], [3.52, 0.165, 19.606], [3.246, 7.258, 19.452], [0.786, 1.805, 20.794], [0.533, 5.443, 20.78], [4.323, 3.633, 23.407], [6.218, 1.77, 20.868], [2.886, 7.132, 24.929], [5.737, 8.88, 22.921], [1.951, 0.1, 21.097], [9.574, 0.133, 23.402], [6.989, 5.382, 24.505], [3.209, 8.882, 23.114], [0.446, 3.634, 24.873], [4.324, 7.134, 23.404], [5.696, 0.133, 24.877], [0.445, 0.132, 24.875], [5.706, 8.267, 16.127], [1.216, 0.3, 17.751], [1.269, 5.065, 15.971], [9.574, 7.133, 23.402], [1.036, 1.471, 13.978], [8.7, 7.264, 19.691], [0.105, 10.226, 16.297], [7.088, 7.121, 20.507], [7.211, 3.982, 15.267], [1.505, 5.722, 18.826], [8.37, 3.446, 17.545], [1.405, 6.276, 17.118], [5.952, 5.655, 16.793], [0.166, 1.237, 15.377], [2.931, 7.147, 17.167], [8.174, 9.092, 15.572], [4.579, 3.657, 21.242], [3.357, 3.668, 17.493], [2.221, 1.774, 19.301], [4.582, 3.03, 12.729], [7.843, 7.379, 17.942], [10.345, 1.034, 19.085], [6.351, 0.52, 15.782], [6.686, 4.663, 18.955], [7.169, 10.26, 20.558], [6.924, 7.158, 16.44], [4.812, 1.838, 19.433], [7.94, 0.162, 16.149], [3.992, 2.735, 14.442], [6.807, 3.958, 16.883], [8.764, 0.166, 19.689], [8.043, 0.1, 17.878]]}, "structure_after_r2SCAN": {"cell_angstrom": [10.5, 10.5, 30.0], "elements": "O O O O Si O O Si O O O Si O O Si O O Si O O O O O O O O O O Si O Si O Si O O Si O Si O O O O Si O Si O O Si O O Si Si Si O O Si O O O O O Si Si O Si Si O Si Si Si O O O O O O O O O O O Hf Hf O Hf Hf O O O O O O O O O O O O O Hf O Hf O Hf O O O Hf O O O O Hf O O O O O Hf O Hf O Hf Hf Hf Hf Hf Hf Hf Hf O O O Hf Hf O O Hf O O O Hf O Hf O Al O O O O O Tc O Al O O O O O Al O O O O O Tc O Tc O Tc Al O", "tags": "1011110101001111001100110100100110001000100101010101011100000001010010011121111122212121112221212222221212111222111122121121111121221222222211121111111111111111111111111111", "positions_angstrom": [[1.552, 2.13, 9.516], [8.316, 8.392, 5.248], [3.283, 3.3, 11.527], [0.429, -0.054, 12.288], [1.069, 1.422, 12.399], [8.665, 4.635, 11.92], [6.318, 6.711, 5.069], [2.884, 2.152, 10.482], [1.421, 1.264, 5.323], [6.426, 0.614, 10.057], [6.534, 1.057, 5.748], [5.37, 5.598, 5.761], [4.283, 9.555, 10.101], [4.324, 5.174, 9.465], [8.379, 8.781, 11.28], [0.1, 2.641, 11.899], [9.181, 1.003, 5.389], [1.27, 0.757, 8.62], [7.688, 10.066, 12.044], [8.172, 2.055, 11.394], [0.269, 9.429, 5.524], [5.67, 9.144, 5.556], [7.944, 7.353, 11.962], [3.239, 7.464, 8.885], [2.613, 5.385, 7.364], [6.685, 5.766, 10.392], [7.86, 4.992, 7.925], [8.038, 2.604, 7.106], [5.126, 5.653, 10.823], [3.978, 0.631, 5.524], [2.709, 4.539, 5.98], [9.169, 6.16, 9.882], [3.528, 8.15, 10.343], [3.137, 3.019, 6.277], [5.168, 0.045, 7.821], [8.206, 8.943, 8.148], [0.969, 10.052, 9.618], [0.126, 0.5, 5.906], [1.202, 4.577, 5.387], [2.591, 0.856, 7.693], [2.442, 1.047, 11.604], [9.595, 8.329, 7.569], [6.825, 8.054, 5.83], [4.463, 7.117, 11.181], [2.78, 1.459, 6.192], [4.155, 1.667, 9.646], [8.992, 4.563, 5.586], [8.109, 5.968, 11.114], [10.44, 6.802, 5.595], [5.793, 1.722, 12.397], [10.389, 5.257, 6.068], [0.832, 9.379, 11.099], [3.793, 6.082, 8.205], [9.982, 8.532, 11.215], [9.444, 3.599, 9.659], [6.958, 1.001, 11.534], [3.939, 5.173, 5.092], [8.042, 10.459, 7.582], [7.034, 8.044, 7.459], [0.086, 0.824, 7.519], [4.993, 6.322, 7.161], [9.786, 8.22, 5.954], [7.77, 4.099, 6.576], [7.972, 8.878, 9.72], [9.235, 4.966, 8.795], [4.998, 0.316, 9.386], [6.305, 4.276, 5.917], [5.329, 0.082, 6.198], [9.231, 3.239, 11.226], [7.97, 1.132, 6.471], [10.423, 5.112, 7.703], [2.166, 8.458, 11.212], [0.599, 7.984, 16.982], [10.332, 4.782, 21.098], [6.192, 8.364, 24.836], [2.375, 10.418, 19.047], [4.575, 6.71, 19.404], [2.221, 8.298, 20.557], [1.834, 3.024, 16.334], [2.32, 4.964, 20.805], [8.955, 3.113, 23.074], [2.235, 10.11, 24.462], [4.821, 1.361, 23.363], [9.399, 2.506, 15.243], [10.068, 4.863, 23.363], [6.25, 6.549, 20.673], [6.233, 6.608, 22.88], [9.896, 6.821, 19.444], [6.212, 3.888, 16.904], [7.585, 4.994, 21.189], [8.634, 8.359, 24.888], [3.382, 1.36, 24.887], [3.706, 6.611, 23.075], [5.089, 10.134, 19.287], [0.941, 8.363, 24.834], [5.208, 1.349, 21.27], [6.192, 4.86, 24.838], [0.984, 10.109, 22.877], [3.383, 4.86, 24.89], [2.234, 6.61, 24.462], [8.634, 1.36, 24.886], [7.487, 10.11, 24.464], [3.744, 1.566, 17.455], [2.235, 3.108, 24.462], [9.934, 10.138, 19.486], [0.983, 6.611, 22.876], [10.297, 1.417, 21.274], [1.058, 10.172, 20.744], [5.037, 8.385, 21.217], [3.705, 3.112, 23.074], [8.957, 10.11, 23.073], [8.954, 6.612, 23.072], [3.883, 3.221, 16.227], [8.571, 7.667, 15.088], [5.218, 4.722, 12.124], [10.307, 8.408, 21.26], [8.633, 4.862, 24.89], [6.233, 3.102, 22.88], [8.823, 5.029, 19.586], [0.982, 3.102, 22.878], [3.85, 4.738, 19.378], [8.373, 3.095, 19.701], [7.485, 3.109, 24.464], [6.426, 10.023, 20.839], [3.981, 1.42, 19.597], [3.812, 8.559, 19.402], [1.262, 3.049, 20.773], [1.004, 6.577, 20.724], [4.82, 4.862, 23.366], [6.648, 3.072, 20.813], [3.383, 8.36, 24.888], [6.233, 10.108, 22.88], [2.42, 1.342, 21.081], [10.071, 1.362, 23.361], [7.486, 6.61, 24.464], [3.705, 10.111, 23.073], [0.942, 4.862, 24.832], [4.82, 8.362, 23.364], [6.193, 1.362, 24.836], [0.942, 1.361, 24.834], [6.315, 9.326, 15.886], [1.641, 1.509, 17.776], [2.073, 6.133, 15.692], [10.071, 8.361, 23.361], [1.482, 1.81, 13.885], [9.175, 8.483, 19.645], [0.413, 11.372, 16.446], [7.567, 8.364, 20.474], [7.754, 5.023, 15.08], [1.821, 6.12, 18.626], [8.91, 4.749, 17.448], [1.968, 7.031, 17.096], [6.573, 6.805, 16.61], [0.676, 2.186, 15.277], [3.331, 8.12, 17.389], [8.765, 10.096, 15.667], [5.09, 4.846, 21.175], [3.877, 4.81, 17.405], [2.647, 3.016, 19.232], [4.708, 3.133, 12.636], [8.332, 8.556, 17.912], [10.785, 2.287, 19.073], [6.929, 1.537, 15.738], [7.107, 5.862, 18.923], [7.658, 11.515, 20.559], [7.616, 8.339, 16.288], [5.239, 3.08, 19.375], [8.516, 1.225, 16.139], [4.343, 3.21, 14.396], [7.354, 5.128, 16.692], [9.218, 1.426, 19.672], [8.526, 1.293, 17.867]]}, "run_times": ["melt and quench of 2 cells with the learned potential PET-MAD, 64 runs (172 atoms): 3,551 to 6,414 s each on 4 vCPUs (AMD EPYC, Intel Xeon).", "r²SCAN relaxation, 128 runs (172 atoms): 168 to 1,793 s each on 16 vCPUs (AMD EPYC, Intel Xeon).", "HSE06 single point, 2 runs (172 atoms): 1,101 to 1,253 s each on 16 vCPUs (AMD EPYC, Intel Xeon)."]}